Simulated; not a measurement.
{"formula": "In2BiTe", "space_group": "Cmcm", "property": "band gap", "method": {"name": "HSE06, without phonons or spin–orbit coupling, but for the values that name the coupling", "program": "dft", "known_error": "In our tests HSE06 closed several narrow gaps, of up to 0.3 eV, and an optical one of 0.75 eV. A zero can also be false where the real crystal has a lower symmetry."}, "notes": ["The calculation keeps the crystal's symmetry, so it could miss a gap that needs orbitals or charges to order, or atoms to pair."], "structure": {"cell": {"a": 4.617, "b": 18.112, "c": 6.227}, "sites": [["In", "4c", 0, 0.0868, 0.25], ["In", "4c", 0, 0.3159, 0.25], ["Bi", "4c", 0, 0.6897, 0.25], ["Te", "4c", 0, 0.9275, 0.25]], "relaxed_in": "r²SCAN+rVV10", "starting_structure": "a calculated one from the Alexandria database"}, "values": {"band_gap_eV": 0.0, "band_gap_with_spin_orbit_eV": 0.0}, "ground_state": {"method": "r²SCAN+rVV10", "program": "dft", "energy_above_hull_meV_per_atom": 76, "band_gap_eV": 0.0, "band_gap_with_spin_orbit_eV": 0.0, "magnetic_order": "none"}, "notes_on_the_results": {"notes": ["When HSE06 is made self-consistent with spin–orbit coupling, there is still no gap.", "The remaining notes are on the crystal's structure and ground state.", "The crystal's relaxation began in space group Pnma with 16 atoms in the primitive cell, and ended within 0.03 Å of the higher symmetry of space group Cmcm."]}, "run_times": {"this_property": ["HSE06 single point with band energies (8 atoms, 72 k-points, bands at 9 k-points): 33 s on 16 vCPUs (Intel Xeon).", "r²SCAN+SOC single point with band energies (8 atoms, 144 k-points, with a search for the band edges over many further k-points): 37 s on 16 vCPUs (Intel Xeon).", "HSE06+SOC single point with band energies (8 atoms, 72 k-points, bands at 5 k-points): 4.0 min on 32 vCPUs (Intel Xeon).", "r²SCAN single point, 2 runs (8 atoms): 9 s (36 k-points) and 45 s (360 k-points) on 4 vCPUs (Intel Xeon).", "r²SCAN single point with band energies (8 atoms, 200 k-points, bands at 168 k-points): 10 s on 16 vCPUs (Intel Xeon).", "Together these used 2.5 vCPU-hours."]}}